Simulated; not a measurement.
{"formula": "Ba2V4Te3O18", "space_group": "C2/c", "property": "relaxed structure and ground state", "method": {"name": "B3LYP", "program": "dft", "in_general": "The crystal is relaxed with density functional theory in a plane-wave PAW code, using B3LYP, a hybrid functional that was fitted to molecules, with a fifth of exact exchange, with spin. DFT starts from a learned potential's guess (PET-MAD or PET-OMat) where that lies near the starting structure, and from the starting structure too where the guess goes far. A few collinear magnetic orders are tried wherever a moment survives, and the relaxation keeps the starting symmetry unless such an order lowers it. All this is at 0 K, for perfectly ordered crystals, without zero-point energy, spin–orbit coupling, a Hubbard U or long-range dispersion forces. Here r²SCAN relaxes each crystal first and searches its magnetic orders. B3LYP then relaxes it again on a coarser k-mesh, and its energy is corrected to the usual mesh by the change that r²SCAN shows between the two. In HSE06, where we tested it, that leaves an error of about 2 meV per atom in an insulator, and up to 20 in a metal. Where both functionals give a crystal no moments and a gap of over 0.15 eV, and r²SCAN shows that the coarser mesh displaces its structure, that is corrected in the same way."}, "structure": {"cell": {"a": 20.67, "b": 5.953, "c": 14.966, "beta": 99.44}, "sites": [["Ba", "8f", 0.1668, 0.0955, 0.3005], ["V", "8f", 0.0219, 0.1588, 0.113], ["V", "8f", 0.2282, 0.0547, 0.096], ["Te", "4e", 0, 0.6896, 0.25], ["Te", "8f", 0.1147, 0.374, 0.965], ["O", "8f", 0.0422, 0.1768, 1.0024], ["O", "8f", 0.041, 0.1005, 0.6822], ["O", "8f", 0.0523, 0.2562, 0.3838], ["O", "8f", 0.0736, 0.3343, 0.1711], ["O", "8f", 0.0884, 0.2711, 0.845], ["O", "8f", 0.175, 0.1245, 0.9881], ["O", "8f", 0.1962, 0.1427, 0.6501], ["O", "8f", 0.1936, 0.4569, 0.4178], ["O", "8f", 0.2328, 0.2793, 0.161]], "relaxed_in": "B3LYP", "starting_structure": "a measured one from the Crystallography Open Database", "before_relaxation": {"space_group": "C2/c", "cell": {"a": 19.81, "b": 5.619, "c": 14.817, "beta": 98.87}, "sites": [["Ba", "8f", 0.164, 0.0646, 0.2953], ["V", "8f", 0.0176, 0.0934, 0.1012], ["V", "8f", 0.2258, 0.0166, 0.0868], ["Te", "4e", 0, 0.6253, 0.25], ["Te", "8f", 0.1101, 0.3997, 0.9691], ["O", "8f", 0.0253, 0.1855, 0.9816], ["O", "8f", 0.0456, 0.155, 0.6861], ["O", "8f", 0.0528, 0.2106, 0.3734], ["O", "8f", 0.0802, 0.2718, 0.1486], ["O", "8f", 0.0906, 0.3262, 0.8438], ["O", "8f", 0.1667, 0.1241, 0.9864], ["O", "8f", 0.1944, 0.2002, 0.6409], ["O", "8f", 0.1944, 0.4144, 0.4371], ["O", "8f", 0.237, 0.2387, 0.1606]]}}, "values": {"volume_Å3_per_atom": 16.82, "density_g_per_cm3": 4.2, "band_gap_eV": 4.67, "least_direct_gap_eV": 4.74, "magnetic_order": "none"}, "measured": ["Measured at an unlisted temperature: a = 19.810 Å, b = 5.619 Å, c = 14.817 Å and β = 98.87° (Liang et al., Journal of Solid State Chemistry, 2017; COD 1560485). The relaxed volume is 11.5% larger. In the measured cell, the relaxed fractional coordinates put the farthest atom 0.52 Å from its measured place. One V atom's 4 nearest O in the measured crystal lie at a mean of 1.77 Å, and in the relaxed one the same atoms lie at a mean of 1.73 Å. Either the calculation or the measurement may be at fault, since published coordinates are often much less sure than the cell."], "notes_on_the_results": {"notes": ["Relaxed Ba₂V₄Te₃O₁₈: space group C2/c, 54 atoms in the primitive cell, 16.82 Å³ per atom, 4.20 g/cm³", "Neighbours: Ba has 10 O at 2.78 to 3.21 Å. V1 and V2 have 4 O at 1.63 to 1.86 Å [VO₄, with angles of 100 to 120°]. Te1 has 4 O (2 at 1.90 and 2 at 2.14 Å, the nearest two 98° apart). Te2 has 4 O at 1.89 to 2.13 Å. O1 has 1 V at 1.78 Å and 1 Te at 2.05 Å (V–O–Te 126°). O2 and O6 have 1 V at 1.84 to 1.86 Å, 1 Te at 1.90 to 1.93 Å (V–O–Te 127 to 140°) and 1 Ba at 3.08 to 3.12 Å. O3 and O4 have 1 V at 1.64 to 1.65 Å and 1 Ba at 2.87 to 3.01 Å. O5 has 2 Te at 1.89 and 2.14 Å (133° apart) and 1 Ba at 2.86 Å. O7 has 1 V at 1.63 Å and 2 Ba at 2.81 and 3.21 Å. O8 has 1 V at 1.76 Å, 1 Te at 2.13 Å (V–O–Te 130°) and 1 Ba at 2.78 Å. O9 has 1 V at 1.65 Å and 2 Ba at 2.79 and 2.89 Å. The shortest Ba–V distance is 3.51 Å and V–V 3.85 Å.", "DFT ends in this structure both from the starting structure and from a learned potential's guess. Those two relaxations were in r²SCAN, from whose result B3LYP went on.", "Formation energy: −2.258 eV per atom, from bcc Ba (space group Im-3m), bcc V (space group Im-3m), trigonal Te (space group P3_121) and O₂ molecules.", "Magnetism: no moments.", "r²SCAN had relaxed the crystal to 15.30 Å³ per atom.", "Band gap (B3LYP): 4.67 eV, indirect, from the zone-boundary point k = (0.5, 0.5, 0) to a point near k = (0, 0.13, 0). The least direct gap is 4.74 eV, at a point near k = (1, 0.13, 0). On this structure r²SCAN's gap is 3.35 eV, and its least direct gap is 3.41 eV. Here k is in the reciprocal axes of the conventional cell."]}, "run_times": {"this_calculation": ["The learned potential PET-OMat, first guess at the structure, which DFT may not use (54 atoms): 11 s on 4 vCPUs (Intel Xeon).", "r²SCAN single point, 4 runs (54 atoms): from 15 s (15 k-points, spin-polarised) to 33 s (60 k-points) on 16 vCPUs, summing to 1.8 min.", "r²SCAN single point (54 atoms, 9 k-points): 28 s on 4 vCPUs (AMD EPYC).", "r²SCAN relaxation, 2 runs (54 atoms): 28 s (15 k-points, 10 steps) and 28 s (10 k-points, 8 steps) on 16 vCPUs.", "B3LYP relaxation (54 atoms, 9 k-points, 14 steps): 4.2 min on 32 vCPUs (AMD EPYC).", "r²SCAN single point with band energies, 3 runs (54 atoms, 15 k-points): from 26 s (bands at 26 k-points) to 90 s (bands at 30 k-points) on 16 vCPUs (Intel Xeon), summing to 2.5 min.", "B3LYP single point with band energies (54 atoms, 10 k-points, bands at 3 k-points): 60 s on 32 vCPUs (AMD EPYC).", "Together these used 4.2 vCPU-hours."]}}